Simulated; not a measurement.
{"formula": "Fe3Co4Ga", "space_group": "P4/mmm", "property": "surface energy and work function", "of": {"face": "(1 0 1)", "termination": "half a plane of Fe, with 2 Co at 0.82 Å beneath it as cut"}, "method": {"name": "r²SCAN on a slab", "program": "dft", "known_error": "In our r²SCAN tests on four faces of Fe and Ni, work functions were 0.25 to 1.0 eV too low, and Fe's mean surface energy matched measurement; other magnets' are untested."}, "notes": ["The slab was started in the crystal's magnetic order, and no other was tried at the face.", "The surface stress is rough: in our test on one face of a metal, it went from 0.8 to 1.9 N/m with the mesh and the thickness.", "The moments are sizes, for each element's outermost atoms, however deep those lie. Each is within a sphere whose radius is about 0.4 of its atom's shortest bond, so a change in that bond at the face changes the value by that alone.", "The cut leaves half of one plane on each side, and a face that ends in a whole plane can have very different values.", "The cut breaks 35.8 Fe–Co (2.44 to 2.48 Å), 21.5 Co–Co (2.77 to 2.92 Å), 10.7 Fe–Fe (2.84 Å), 10.7 Fe–Ga (2.84 Å) and 7.2 Co–Ga (2.48 Å) bonds per nm², for the two new faces together.", "The slab is bare and stoichiometric. A learned potential (PET-OMat) chose its cut and starting positions, from which r²SCAN relaxed it. A reconstruction may have been missed, and no other thickness was tried.", "The remaining notes are on the crystal's structure and ground state.", "r²SCAN can give a metal moments that are too large, or that the real one lacks, and can choose the wrong order."], "structure": {"cell": {"a": 4.016, "c": 5.69}, "sites": [["Fe", "1a", 0, 0, 0], ["Fe", "1b", 0, 0, 0.5], ["Fe", "1c", 0.5, 0.5, 0], ["Co", "4i", 0, 0.5, 0.2435], ["Ga", "1d", 0.5, 0.5, 0.5]], "relaxed_in": "r²SCAN", "starting_structure": "a calculated one from the Alexandria database", "slab": {"atoms": 64, "thickness_A": 13.1, "surface_cell": {"a": 6.96, "b": 8.03, "gamma": 90.0}}}, "values": {"surface_energy_J_per_m2": 2.95, "work_function_eV": 4.09, "tensile_surface_stress_averaged_over_directions_N_per_m": 1.3, "outer_atoms_move_out_from_slab_middle_A": {"Fe": -0.19}, "moment_within_spheres_of_topmost_atoms_μB": {"Fe": 3.09, "Co": 1.82}, "their_moment_within_spheres_in_the_crystal_μB": {"Fe": 3.02, "Co": 1.7}}, "ground_state": {"method": "r²SCAN", "program": "dft", "energy_above_hull_meV_per_atom": 0, "magnetic_order": "ferromagnetic"}, "notes_on_the_results": {"notes": ["Another cut of this face gives 2.86 J/m², as the mean of its two sides.", "Another cut of this face gives 2.78 J/m², as the mean of its two sides."]}, "run_times": {"this_property": ["The learned potential PET-OMat, first guess at the structure, which DFT may not use (8 atoms): 12 s on 4 vCPUs (AMD EPYC).", "The learned potential PET-OMat, screening and relaxations of candidate slabs, 4 runs (at most 96 atoms): from 17 s (1 face) to 2.3 min (13 faces) on 16 vCPUs, summing to 3.6 min.", "r²SCAN relaxation in a fixed cell, 5 runs (spin-polarised, cell with vacuum): from 32 s (16 atoms, 81 k-points, 5 steps) to 6.3 min (64 atoms, 30 k-points, 7 steps) on 16 vCPUs, summing to 18 min.", "r²SCAN single point, 7 runs (spin-polarised): from 41 s (16 atoms, 196 k-points, cell with vacuum) to 12 min (64 atoms, 56 k-points, cell with vacuum) on 16 vCPUs, summing to 26 min.", "r²SCAN single point, 2 runs (8 atoms, spin-polarised): 1.7 min (2,352 k-points) and 3.5 min (2,380 k-points) on 4 vCPUs (Intel Xeon Platinum 8259CL).", "Together these used 13 vCPU-hours.", "These runs were for 5 cuts of its faces together."]}}